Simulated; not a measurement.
{"step": "CoCl2* → CoCl* + Cl*", "face": "CoSi(100)", "about": "Part of a network of reactions for the thermal atomic layer deposition of CoSi on itself. The slab was cut from the crystal at rev-vdW-DF2's lattice (a = 4.419 Å), and is 7.5 Å thick, with its lowest 50% of atoms held and Co and Si outermost. In rev-vdW-DF2 it had the lowest surface energy, by only 1 to 3%, of 29 endings of 6 low-index faces that aren't polar, each in its smallest cell, at chemical potentials midway between those of the film's equilibria with its two neighbouring solids. In rev-vdW-DF2's tests of this slab with Cl, CO and an adatom, a finer k-mesh than the energies' moved an energy of adsorption by up to 0.008 eV (0.5%), a wider cell (where the site was the same) by 0.005 eV (0.3%), and more held layers by 0.01 eV (0.7%), where the percentages are of those energies' mean size. The clean slab has no moment in rev-vdW-DF2, but r²SCAN+rVV10 has a magnetic state that is 20 meV an atom lower, which isn't used.", "method": "Plane-wave PAW DFT in our DFT code. rev-vdW-DF2 made the structures and vibrations, from starts that learned potentials proposed, and r²SCAN+rVV10, optB88-vdW and RPBE are single points on those structures. optB88-vdW is close kin to rev-vdW-DF2, so their agreement shows little, and RPBE has no dispersion, so it binds large fragments too weakly. A star marks what is adsorbed. Each fragment is alone in its cell on a clean face, where a film that grows is crowded and rough. Energies are electronic, with no zero-point energy unless they say so. The slab is Co48Si48, with its lowest 48 atoms held, in a cell of 1.17 nm² by 22.5 Å, with a dipole correction. Its k-mesh is 2×2 shifted for structures and 3×3 for energies, which are extrapolated from a Gaussian smearing of 0.2 eV. Each energy had a search for lower electronic states. rev-vdW-DF2's also tested for a magnet, and the other methods have spin only where it found one. Wavenumbers are with the slab held still, so by the reduced mass the stretch of a bond to one of its atoms is too low, by up to about half where that atom is much the lighter. Reactants and products are each at their lowest found, and apart, from runs that aren't among those timed here. For a metal complex that any cycle doses, a whole silane, H2, O2, O3 and N2O, that is only among the forms in which it lands from the gas. Free molecules and solids were relaxed in rev-vdW-DF2 too, in cells and meshes of their own, and each method has one cutoff for them and the slab. Atoms count as bonded within 1.22 times the sum of their covalent radii plus 0.1 Å, and hollows of different stacking aren't told apart.", "search": "The learned potential PET-MAD began 18 scans and 40 guesses with the bonds half made, and refined the lowest, which it also tried at 24 other places. Another learned potential climbed from 32 copies of the lowest tops. DFT tried 4 of the lowest paths, and a lower one may exist. Moves between sites and conformers are taken to be faster than the step. One calculator jumped between all these structures, which is the likely cause of any warning on its trajectory's energy.", "known_errors": ["Against 15 barriers of small molecules on Ru, Rh, Ir and NiAl, derived from measurements (three are those of functionals that match molecular beams, one of them RPBE), the mean absolute error was 0.41 eV (46% of the mean size) in rev-vdW-DF2, 0.50 (55%) in r²SCAN+rVV10, 0.35 (39%) in optB88-vdW and 0.16 (18%) in RPBE. On average rev-vdW-DF2 put the 7 from the gas 0.56 eV (77%) too low, the 5 splittings on the surface 0.29 eV (31%) too low and the 3 recombinations 0.28 eV (22%) too high. In rev-vdW-DF2, 29 differences between them of over 0.2 eV (0.87 on average) were 58% off, and 86% had the right sign. So rev-vdW-DF2 missed our pass mark (0.2 eV and 25%, with differences under 50% off and 85% right in sign). RPBE met it. Trends between faces are barely tested. No measured case had a halogen, a precursor or a large ligand, or was on Mo or a silicide.", "In all 26 whole reactions that were checked against tabulated enthalpies (of metal halides, carbonyls and RuO₄), all four methods put the way from the gaseous precursor to the film too far uphill, by a mean 1.6 to 1.9 eV a molecule (47% to 57% of the mean size). Their spread doesn't show this error, and how it's shared among the steps is unknown.", "A random 162 steps were searched again on PET-MAD alone, about three times as hard and from another seed. In rev-vdW-DF2 its top was over 0.1 eV lower (about 14% of a typical barrier) in 24, and that much higher in 11. Only 10 of the lower ones were converged saddles that lead to the products, and those were at most 0.5 eV lower.", "As a test of the program alone, VASP made r²SCAN+rVV10 single points on the same structures for 1099 steps of smaller fragments without spin. Its barriers differed from our DFT code's by a mean 0.004 eV (0.6% of their mean size), and by at most 0.03."], "outcome": "The top is a saddle that was converged on DFT's forces, with a negative curvature along its mode. DFT relaxations from its two sides gave the structures before and after it. Those could stop at 0.05 eV/Å, so either may be a shelf and no true minimum.", "top_above_the_reactants_eV": {"rev-vdW-DF2": 0.65, "r²SCAN+rVV10": 0.76, "optB88-vdW": 0.64, "RPBE": 0.5, "range": "0.26 eV, 41% of their mean size (0.12 eV without RPBE)"}, "top_above_the_free_molecule_eV": {"rev-vdW-DF2": -3.33, "r²SCAN+rVV10": -2.68, "optB88-vdW": -3.22, "RPBE": -2.11, "range": "1.22 eV, 43% of their mean size (0.65 eV without RPBE)", "signs": "agree"}, "reaction_energy_eV": {"rev-vdW-DF2": 0.47, "r²SCAN+rVV10": 0.59, "optB88-vdW": 0.45, "RPBE": 0.29, "range": "0.30 eV, 67% of their mean size (0.14 eV without RPBE)", "signs": "agree"}, "rates": {"about": "By transition-state theory, at kT/h over the highest in free energy of the top and the two sides, with no tunnelling, diffusion or count of equivalent paths. Where two fragments meet, a constant is per site, and is to be multiplied by both coverages. The adsorbate's atoms vibrate harmonically on a rigid slab, with imaginary modes and those under 50 cm⁻¹ raised to that, which understates the entropy of what is loosely bound.", "°C": [200, 300, 400], "forward": {"rev-vdW-DF2_zero_point_change_to_the_top_eV": -0.02, "rev-vdW-DF2_prefactor_over_the_top_at_300_°C_per_s": "6.4e+12", "log10_rate_constant_per_s": {"rev-vdW-DF2": [6.1, 7.3, 8.1], "r²SCAN+rVV10": [4.9, 6.3, 7.3], "optB88-vdW": [6.2, 7.4, 8.2], "RPBE": [7.6, 8.5, 9.2], "range": [2.7, 2.2, 1.9], "range_without_RPBE": [1.3, 1.1, 0.9]}}, "backward": {"rev-vdW-DF2_zero_point_change_to_the_top_eV": -0.01, "rev-vdW-DF2_prefactor_over_the_top_at_300_°C_per_s": "2.6e+12", "log10_rate_constant_per_s": {"rev-vdW-DF2": [10.6, 10.9, 11.1], "r²SCAN+rVV10": [10.7, 11.0, 11.2], "optB88-vdW": [10.5, 10.9, 11.1], "RPBE": [10.2, 10.6, 10.8], "range": [0.5, 0.4, 0.4], "range_without_RPBE": [0.2, 0.1, 0.1]}}, "from_the_gas": {"about": "Of an ideal gas that is trapped at every collision, and then either leaves or takes this step, on 15 sites a nm².", "collisions_per_site_and_s_at_10_Pa": [7100.0, 6400.0, 5900.0], "log10_chance_per_collision": {"rev-vdW-DF2": [0.0, 0.0, 0.0], "r²SCAN+rVV10": [0.0, 0.0, 0.0], "optB88-vdW": [0.0, 0.0, 0.0], "RPBE": [0.0, 0.0, 0.0], "range": [0.0, 0.0, 0.0], "range_without_RPBE": [0.0, 0.0, 0.0]}}}, "in_rev-vdW-DF2": {"apart": {"CoCl2*": "Co to 3 Co and 2 Si; Cl to 1 Co (×2)", "CoCl*": "Co to 3 Co and 2 Si; Cl to 1 Co", "Cl*": "Cl to 1 Co and 1 Si"}, "along_the_path": {"before": {"eV_against_the_top_on_the_structures_mesh": -0.66, "parting_Co1–Cl2_Å": 2.23, "bonded": "Co to 3 Co and 2 Si; Cl to 1 Co (×2)"}, "top": {"eV_against_the_top_on_the_structures_mesh": 0.0, "parting_Co1–Cl2_Å": 3.15, "bonded": "Co to 3 Co and 2 Si; Cl to 1 Co and 1 Si; Cl to 1 Co"}, "after": {"eV_against_the_top_on_the_structures_mesh": -0.12, "parting_Co1–Cl2_Å": 3.76, "bonded": "Co to 3 Co and 2 Si; Cl to 1 Co and 1 Si; Cl to 1 Co"}}, "at_the_top": {"bonds_to_the_slab_Å": {"Co1–Si(s)": [2.18, 2.2], "Co1–Co(s)": [2.52, 2.58, 2.7], "Cl2–Co(s)": [2.25], "Cl2–Si(s)": [2.64], "Cl3–Co(s)": [2.31]}, "own_bonds_Å": {"Co1–Cl3": 2.18}, "bader_charge_e": -1.08, "bader_charges_e": {"Co1": -0.05, "Cl2": -0.54, "Cl3": -0.49}, "work_function_eV": {"clean": 4.79, "with_it": 5.24}, "d_band_centre_of_the_bonded_atoms_when_clean_eV": -1.15, "moment_of_the_cell_μB": 1.07, "largest_move_of_a_slab_atom_Å": 0.21, "wavenumbers_cm-1": "103i 75 82 105 179 185 224 247 324", "structure_Å": "Co1 0.00 0.00 1.13; Cl2 -0.56 -2.93 2.14; Cl3 1.71 0.62 2.33; Co(s) -1.63 0.21 -0.87; Si(s) 0.55 -0.80 -0.82; Si(s) -0.08 1.91 0.05; Co(s) -1.00 -2.26 0.03; Co(s) 2.18 0.69 0.08; Si(s) 0.03 -4.41 0.03"}}, "doubts": ["Some of these results are doubtful; see the notes after them."], "notes_on_the_results": {"doubts": ["CoCl* has a moment, but r²SCAN+rVV10 would make the whole slab a magnet. So that method ran without spin, and its energy includes rev-vdW-DF2's change with spin, of -0.07 eV.", "The top has a moment, but r²SCAN+rVV10 would make the whole slab a magnet. So that method ran without spin, and its energy includes rev-vdW-DF2's change with spin, of -0.02 eV."]}, "run_times": ["a search for a fragment's poses with the learned potential PET-MAD (99 atoms): 795 s on 16 vCPUs (AMD EPYC).", "a search for a step's saddles with the learned potential PET-MAD (99 atoms): 1,313 s on 16 vCPUs (AMD EPYC).", "rev-vdW-DF2 search for a saddle and its ends in our DFT code, with the learned potential PET-MAD choosing the steps, 2 runs (99 atoms): 1,142 to 1,995 s each on 16 vCPUs (AMD EPYC).", "rev-vdW-DF2 relaxation of a slab in our DFT code (96 atoms): 26 s on 16 vCPUs (AMD EPYC).", "rev-vdW-DF2 single point on a slab in our DFT code, with a search for lower electronic states, 4 runs (96 to 99 atoms): 20 to 607 s each on 16 vCPUs (AMD EPYC).", "r²SCAN+rVV10 single point on a slab in our DFT code, with a search for lower electronic states, 2 runs (96 to 99 atoms): 140 to 253 s each on 16 vCPUs (AMD EPYC).", "optB88-vdW single point on a slab in our DFT code, with a search for lower electronic states, 2 runs (96 to 99 atoms): 38 to 1,287 s each on 16 vCPUs (AMD EPYC).", "RPBE single point on a slab in our DFT code, with a search for lower electronic states, 2 runs (96 to 99 atoms): 33 to 1,173 s each on 16 vCPUs (AMD EPYC).", "searches for saddles and their ends with a learned potential, and not DFT (99 atoms): 12 s on one shared H100.", "rev-vdW-DF2 force constants of an adsorbate by finite differences in our DFT code (99 atoms): 801 s on 16 vCPUs (AMD EPYC)."]}